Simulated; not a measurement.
{"formula": "CdGaSbSe", "space_group": "R3m", "property": "point defect", "of": {"defect": "Se vacancy"}, "method": {"name": "HSE06 supercell at one k-point, with the atoms held where r²SCAN+rVV10 left them after a search in PBEsol, and corrected for its size", "program": "VASP 6.6.1, with our DFT code for the band gap and the permittivities, and pydefect 0.10.1 for the correction", "known_error": "Seven anion vacancies' levels were 0.5 eV from measured ones on average."}, "notes": ["Charges from +2 to −4 were calculated, in a supercell of 48 atoms whose images lie 11.4 Å apart. There, at one mean-value k-point, away from Γ, VASP relaxed 19 defect structures with PBEsol, and then, with r²SCAN+rVV10, the best at each charge that the defect held. A relaxation stops, often at its first step in the second functional, once it is predicted to gain under 4 meV more in the first or 8 meV in the second, and that gain is counted. One that runs out of steps may have up to 50 meV left. The size correction (after Kumagai and Oba) uses a static permittivity of 12.5 to 12.9 by axis.", "The remaining notes are on the crystal's structure and ground state.", "Without spin–orbit coupling, a narrow gap in r²SCAN+rVV10 of a compound of Sb, Te, Hg or Tl can be too wide as well as too narrow.", "With spin–orbit coupling a gap in r²SCAN+rVV10 is usually too narrow, so it needn't be nearer the real one than the gap without."], "caution": "Some of these results are doubtful; see the notes after them.", "structure": {"cell": {"a": 4.305, "c": 21.238}, "sites": [["Cd", "3a", 0, 0, 0], ["Ga", "3a", 0, 0, 0.4956], ["Sb", "3a", 0, 0, 0.8692], ["Se", "3a", 0, 0, 0.3799]], "relaxed_in": "r²SCAN+rVV10", "starting_structure": "a guess, made by putting other elements into a structure that a learned potential had relaxed, and scaling its cell"}, "values": {"host_band_gap_eV": 0.97, "stable_charges": [2, 0], "transition_levels": [{"charges": "+2/0", "above_valence_band_eV": 0.24, "below_conduction_band_eV": 0.73}]}, "ground_state": {"method": "r²SCAN+rVV10", "program": "our DFT code", "energy_above_hull_meV_per_atom": 13, "magnetic_order": "none"}, "notes_on_the_results": {"notes": ["VASP then ran HSE06 on five of the defect's structures and on the perfect cell, with the atoms held. Those are the states that were stable in r²SCAN or might become so, and the hybrid hasn't tested any other charge. The valence-band top is the perfect cell's highest level, moved by r²SCAN's step from its k-point to the true top, and the gap of 1.0 eV is HSE06's by our DFT code. These values leave out spin–orbit coupling, which narrows the ground state's gap by 0.20 eV.", "As the Fermi level rises through the gap, the defect's charge goes from +2 to 0. (+2/0) lies 0.24 eV above the valence-band top and 0.73 eV below the conduction-band bottom. It takes more than one electron at once (negative U), and there the charge +1 lies 0.36 eV higher. No negative state was found to be stable in the gap (though the crossing (0/−1) lies only 0.23 eV inside the conduction band).", "Counting from the valence-band top, the study from r²SCAN+rVV10's energies, in the same gap, has (0/−1) at 0.94 eV; (−1/−2) at 0.96 eV.", "At a charge of +2, its nearest Ga (at first 2.46 Å away) moves about 0.5 Å outwards, and its 3 nearest Cd (at first 2.68 Å away) move about 0.55 Å outwards. At a charge of 0, its nearest Ga (at first 2.46 Å away) moves about 0.6 Å inwards, and its 3 nearest Cd (at first 2.68 Å away) move by up to 0.4 Å outwards and 0.7 Å inwards.", "That near the valence-band top, and at so high a charge, (+2/0) may not lie in the gap at all, given the error of the correction for the cell's size."]}, "run_times": {"this_property": ["Our DFT code, r²SCAN single point, 2 runs (4 atoms): 6 s (108 k-points) and 8 s (392 k-points) on 4 vCPUs (AMD EPYC).", "Our DFT code, r²SCAN single point with band energies, 4 runs (4 atoms, 196 k-points): from 7 s (bands at 21 k-points) to 24 s (bands at 150 k-points) on 4 vCPUs (AMD EPYC), summing to 47 s.", "Our DFT code, HSE06 single point with band energies (4 atoms, 196 k-points, bands at 3 k-points): 65 s on 16 vCPUs (AMD EPYC).", "Our DFT code, r²SCAN single point with band energies (4 atoms, 196 k-points, bands at 4 k-points): 8 s on 4 vCPUs (AMD EPYC).", "Our DFT code, r²SCAN DFPT Γ-point phonons, permittivity and Born charges with their ground state (4 atoms, 392 k-points, further k-points of its own for the field's response): 49 s on 16 vCPUs (AMD EPYC).", "pydefect, finite-size charge corrections, 26 runs: 2 to 3 s each on 4 vCPUs, summing to 62 s.", "Its runs, timed or not, include those on the perfect crystal, and the semilocal search for the defect's structures."]}}